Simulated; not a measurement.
{"series": "Guests put into the same voids of amorphous Hf₄₁Si₁₁N₄₈, in which only the guest changes", "guest": "Mo", "host": "amorphous Hf₄₁Si₁₁N₄₈", "what": "One extra Mo atom, put in turn into each cell's roomiest void and the roomiest that lies 4.5 Å or more from that, and the lowest way that was found out of the place in which it comes to rest. That can be the site of a host atom, which it has pushed away. These are single hops, often uphill or with neighbours moving too, and not a path across the film.", "method": "Plane-wave PAW DFT in our DFT code, in neutral cells at the host's own lattice, with a Gaussian smearing of 0.1 eV and no vibrational terms. r²SCAN relaxed the atoms to about 0.025 eV/Å, and ran climbing-image elastic bands to 0.06, at the one k-point (¼, ¼, ¼) and without the program's default test that a top has only one unstable direction. Its energies are single points with a search for lower electronic states, on a shifted 2×2×2 mesh, with a smooth cutoff centred on 510 eV, and are extrapolated to no smearing. PBEsol and RPBE have the same structures, scaled to the host's volume in that functional, with no relaxation or search of their own, so a very low barrier can come out negative. They start from r²SCAN's state, or for a foreign guest from V to Ni afresh, with a moment on it.", "search": "The learned potential PET-MAD-S 1.6 let the guest fall, up to six times, to any lower state that it found within 2 Å or behind a barrier under 0.3 eV. It then pulled it in up to 16 directions until it rested in a well 2 Å or more away, and relaxed up to six of those paths. r²SCAN ran up to four of the lowest. From r²SCAN's start, another learned potential then made bands to up to 32 points around the guest, and r²SCAN ran up to three of the lowest. Where r²SCAN met a lower start, both searches proposed again from there, for up to six rounds in all. r²SCAN's lowest band from the last start that moves the guest 1.8 Å or more is given, with any that ends in a well preferred.", "definitions": "The solution energy is the cell's with the guest, less the host's and that of an atom of the guest's element. Where the host relaxed to a lower state once the guest was taken out, that state is the reference (host_settled_by_eV). The barrier is the path's top over its start, and the top over the element is the sum of those two. Any settling of the glass along the path counts in its top and end. An element's reference is its crystal, relaxed in each functional: body-centred cubic Mo. A rate is (kT/h) exp(−barrier/kT), with that prefactor assumed, for a guest that is already at the start. It ignores the hop back, and so is no rate of diffusion. Neighbours lie within 0.45 Å of the sum of the two covalent radii. Charges and volumes are Bader's, and are null where the program warned of unstable basins at or beside the guest, and for Be, whose charges proved erratic. Moments are Hirshfeld's, and in a host that is otherwise no magnet a small one on the cell alone may be an artefact. atoms_near lists those within 3.6 Å of the guest, by their x, y and z from it in Å. band is at the one k-point, and gives each image's distance of the guest from its start in Å, and its energy in eV. Of the other bands, an unfinished one was usually stopped as too high, so its top is no saddle, and one to no well ends under 0.05 eV below its top. band's_warnings are the program's own codes. estimated_change_at_a_relaxed_volume_eV comes from the pressures and the bulk modulus, and isn't included in any value.", "lab_check": "This missed its check. It rests on three loose measurements of Cu's activation energy, with a mark of 25% on average. The last probably includes the energy of solution, and our mean top over the element is 58% under it. We found no value that we could use for amorphous Ta–N, Ta–Si–N, Ti–Si–N, W–N or a carbide. In 32 scored cases in metallic glasses the same barrier was on average 53% off, and too low in all. So these single hops' barriers and rates shouldn't be taken for those of long-range diffusion. No solution energy was checked.", "known_errors": "Sites differ, so in nitrides and carbides a case's mean solution energy has a standard error of about 0.24 eV (34% of its typical size), and its mean barrier one of 0.23 eV (18%). In other hosts those are 0.16 eV (26%) and 0.18 eV (16%). A missed path leaves a barrier too high, and a missed site leaves a solution energy too high and usually its barrier too low. A settling of the glass that no run exposed counts as binding, and leaves a solution energy too low. The later rounds of the search lowered the first round's top by over 0.1 eV in 161 of 791 voids. In 5% of hops the motion across the top is chiefly the host's, so the barrier of the guest's own step may differ. In 15 cases, a search twice as hard from another seed moved 90 solution energies by a mean of 0.24 eV (31% of their mean size): 22 down and 14 up by over 0.1 eV, and at worst by 2.0. It moved 88 barriers by a mean of 0.29 eV (22% of their mean size): 22 down and 24 up by over 0.1 eV, and at worst by 2.5. It moved those 15 cases' mean barriers by a mean of 0.16 eV (12% of their mean size). Going from the one k-point to the mesh moved 1309 barriers of voids and vacancies by a mean of 0.05 eV (5% of their mean size), and a 3×3×3 mesh then moved 16 voids' barriers by a mean of 0.02 eV (1% of their mean size). VASP's r²SCAN, on the same structures, differed from 23 barriers by a mean of 0.005 eV (0.5% of their mean size). The test of a top's order left 13 voids' barriers unchanged, 12 of them in metallic glasses. Three more, in trial cells of nitrides, gave no comparison, as the repeat found a lower start. No larger cell was tried.", "the_host": {"cells": "3 periodic cells with no surface, chosen from four or five for a low energy and no strong Bragg peak, though so small a cell can be partly ordered or demixed. Learned potentials quenched them from the melt (NEP89, under 1 GPa, at about 600 K/ps; PET-MAD-S 1.6 at about 300 K/ps), with springs to keep hot anions from pairing. The learned PET-MAD-S 1.6 annealed each briefly and kept whichever of 430 or more local disturbances, swaps of unlike atoms among them, lowered it, and r²SCAN relaxed it to about zero stress. Such a glass can still settle further, and a deposited film can be more porous, less pure or crystalline.", "atoms_in_a_cell": {"Hf": 46, "N": 54, "Si": 12}, "in_r²SCAN_without_spin": {"density_g_cm3": 9.89, "one_cell's_rough_bulk_modulus_GPa": 170, "states_at_the_Fermi_level_per_eV_and_atom": 0.15, "mean_Bader_charges_e": {"Hf": 2.19, "N": -1.85, "Si": -0.09}}}, "over_the_voids": {"solution_energy_eV": {"count": 6, "mean": {"r²SCAN": 1.34, "PBEsol": 0.94, "RPBE": 1.44}, "r²SCAN's_range": [0.73], "r²SCAN's_standard_error": 0.27, "methods'_agreement_beyond_0.05_eV": {"on_each_member's_sign": {"agree": 6, "disagree": 0}, "on_each_pair's_order": {"agree": 14, "disagree": 1}}}, "barrier_eV": {"count": 6, "mean": {"r²SCAN": 1.69, "PBEsol": 1.68, "RPBE": 1.52}, "r²SCAN's_range": [2.65], "r²SCAN's_standard_error": 0.26, "methods'_agreement_beyond_0.05_eV": {"on_each_member's_sign": {"agree": 6, "disagree": 0}, "on_each_pair's_order": {"agree": 14, "disagree": 1}}}, "top_over_the_element_eV": {"count": 6, "mean": {"r²SCAN": 3.03, "PBEsol": 2.62, "RPBE": 2.97}, "r²SCAN's_range": [2.4, 3.47], "r²SCAN's_standard_error": 0.17, "methods'_agreement_beyond_0.05_eV": {"on_each_member's_sign": {"agree": 6, "disagree": 0}, "on_each_pair's_order": {"agree": 9, "disagree": 3, "too_close_to_tell": 3}}}}, "voids": [{"cell": 1, "solution_energy_eV": {"r²SCAN": 1.46, "PBEsol": 0.91, "RPBE": 1.59}, "barrier_eV": {"r²SCAN": 1.25, "PBEsol": 1.37, "RPBE": 1.19}, "top_over_the_element_eV": {"r²SCAN": 2.7, "PBEsol": 2.29, "RPBE": 2.78}, "end_over_start_eV": {"r²SCAN": 0.71, "PBEsol": 0.93, "RPBE": 0.59}, "log10_of_the_hop's_rate_per_s": {"100 °C": {"r²SCAN": -4.0, "PBEsol": -5.7, "RPBE": -3.2, "spread": 2.5}, "400 °C": {"r²SCAN": 3.8, "PBEsol": 2.9, "RPBE": 4.2, "spread": 1.3}}, "in_r²SCAN": {"start's_distance_from_the_void_Å": 0.9, "at_the_start": {"neighbours": {"Hf": {"count": 7, "shortest_Å": 2.71, "mean_Å": 3.06}, "N": {"count": 4, "shortest_Å": 2.19, "mean_Å": 2.23}, "Si": {"count": 1, "shortest_Å": 2.48, "mean_Å": 2.48}}, "charge_e": 0.55, "volume_Å³": 17.2, "moment_μB": 0.0}, "host_atoms_displaced_over_1_Å_at_the_start": {}, "rise_in_the_cell's_pressure_on_insertion_GPa": -0.08, "estimated_change_at_a_relaxed_volume_eV": {"solution_energy": 0.0, "barrier": 0.0}, "at_the_top": {"neighbours": {"Hf": {"count": 7, "shortest_Å": 2.69, "mean_Å": 3.22}, "N": {"count": 3, "shortest_Å": 2.2, "mean_Å": 2.53}, "Si": {"count": 2, "shortest_Å": 2.42, "mean_Å": 2.66}}, "charge_e": 0.33, "volume_Å³": 18.9, "moment_μB": 0.6, "cell's_moment_μB": 0.5, "moment's_size_in_each_method_μB": {"r²SCAN": 0.6, "PBEsol": 0.0, "RPBE": 0.0}}, "moving_most_across_the_top": "the guest", "at_the_end": {"neighbours": {"Hf": {"count": 7, "shortest_Å": 2.68, "mean_Å": 3.14}, "N": {"count": 3, "shortest_Å": 2.2, "mean_Å": 2.29}, "Si": {"count": 1, "shortest_Å": 2.39, "mean_Å": 2.39}}, "charge_e": 0.23, "volume_Å³": 19.2, "moment_μB": 0.0}, "jump_Å": 2.24, "neighbours_left_behind": 7, "other_atoms_that_moved_over_1_Å": [], "band": [[0.0, 0.0], [0.2, 0.34], [0.7, 0.37], [1.0, 0.61], [1.6, 1.31], [2.1, 0.83], [2.2, 0.69]], "other_bands'_tops_eV": ["1.32", "1.40", "1.49", "1.51 (unfinished)", "1.51 (unfinished)"], "moved_with_spin": false, "rise_in_the_cell's_pressure_from_start_to_top_GPa": -0.06}}, {"cell": 1, "solution_energy_eV": {"r²SCAN": 0.92, "PBEsol": 0.45, "RPBE": 0.99}, "barrier_eV": {"r²SCAN": 1.48, "PBEsol": 1.63, "RPBE": 1.4}, "top_over_the_element_eV": {"r²SCAN": 2.4, "PBEsol": 2.08, "RPBE": 2.39}, "end_over_start_eV": {"r²SCAN": 1.12, "PBEsol": 1.37, "RPBE": 1.01}, "log10_of_the_hop's_rate_per_s": {"100 °C": {"r²SCAN": -7.1, "PBEsol": -9.2, "RPBE": -6.0, "spread": 3.2}, "400 °C": {"r²SCAN": 2.1, "PBEsol": 0.9, "RPBE": 2.7, "spread": 1.8}}, "in_r²SCAN": {"start's_distance_from_the_void_Å": 0.4, "at_the_start": {"neighbours": {"Hf": {"count": 8, "shortest_Å": 2.75, "mean_Å": 3.08}, "N": {"count": 5, "shortest_Å": 2.23, "mean_Å": 2.32}, "Si": {"count": 1, "shortest_Å": 2.44, "mean_Å": 2.44}}, "charge_e": 0.74, "volume_Å³": 14.6, "moment_μB": 0.0, "atoms_near": "N -1.56 0.33 -1.57; N -1.59 -0.93 1.29; N -0.86 2.08 0.26; N 0.15 -2.22 -0.80; Si 1.92 0.70 -1.33; N 1.64 0.29 1.86; Hf 1.07 2.30 1.06; Hf -0.40 2.05 -1.92; Hf -2.71 0.90 0.27; Hf -1.67 -1.70 -1.77; Hf -0.06 -0.19 3.00; Hf 2.23 -2.30 -0.30; Hf -0.62 -3.09 0.99"}, "host_atoms_displaced_over_1_Å_at_the_start": {}, "rise_in_the_cell's_pressure_on_insertion_GPa": 0.56, "estimated_change_at_a_relaxed_volume_eV": {"solution_energy": -0.01, "barrier": -0.03}, "at_the_top": {"neighbours": {"Hf": {"count": 8, "shortest_Å": 2.79, "mean_Å": 3.12}, "N": {"count": 4, "shortest_Å": 2.13, "mean_Å": 2.32}, "Si": {"count": 1, "shortest_Å": 2.44, "mean_Å": 2.44}}, "charge_e": 0.78, "volume_Å³": 15.4, "moment_μB": 0.7, "cell's_moment_μB": 1.0, "moment's_size_in_each_method_μB": {"r²SCAN": 0.7, "PBEsol": 0.0, "RPBE": 0.3}, "atoms_near": "N 0.96 0.48 1.84; N -0.36 -2.06 -0.69; N -1.92 0.54 -1.30; Si 1.51 1.56 -1.13; N -2.00 -0.63 1.46; Hf 1.73 -2.18 -0.08; N -1.43 2.50 0.59; Hf 0.54 2.63 1.24; Hf -0.94 2.34 -1.59; Hf -2.20 -1.46 -1.57; Hf 2.98 0.81 0.92; Hf -1.13 -2.86 1.16; Hf -0.58 0.13 3.26; Hf -3.08 1.14 0.56; N 0.63 -2.52 2.26"}, "moving_most_across_the_top": "the guest", "at_the_end": {"neighbours": {"Hf": {"count": 6, "shortest_Å": 2.64, "mean_Å": 2.99}, "N": {"count": 3, "shortest_Å": 2.2, "mean_Å": 2.29}, "Si": {"count": 3, "shortest_Å": 2.35, "mean_Å": 2.59}}, "charge_e": 0.2, "volume_Å³": 16.3, "moment_μB": 0.0}, "jump_Å": 2.36, "neighbours_left_behind": 8, "other_atoms_that_moved_over_1_Å": [], "band": [[0.0, 0.0], [0.1, 0.34], [0.6, 1.44], [1.3, 1.13], [1.7, 0.5], [1.8, 0.68], [1.9, 0.89], [2.0, 1.15], [2.2, 1.11], [2.4, 1.09]], "band's_warnings": ["neb_end_point"], "other_bands'_tops_eV": ["1.45", "1.45", "1.70", "1.89 (unfinished)", "1.96 (unfinished)"], "moved_with_spin": false, "rise_in_the_cell's_pressure_from_start_to_top_GPa": 0.65}}, {"cell": 2, "solution_energy_eV": {"r²SCAN": 1.65, "PBEsol": 1.14, "RPBE": 1.73}, "end_over_start_eV": {"r²SCAN": 0.77, "PBEsol": 0.94, "RPBE": 0.67}, "log10_of_the_hop's_rate_per_s": {"100 °C": {"r²SCAN": -10.3, "PBEsol": -9.9, "RPBE": -7.8, "spread": 2.5}, "400 °C": {"r²SCAN": 0.3, "PBEsol": 0.5, "RPBE": 1.7, "spread": 1.4}}, "in_r²SCAN": {"start's_distance_from_the_void_Å": 0.5, "at_the_start": {"neighbours": {"Hf": {"count": 9, "shortest_Å": 2.67, "mean_Å": 3.11}, "N": {"count": 4, "shortest_Å": 2.13, "mean_Å": 2.25}}, "charge_e": 0.31, "volume_Å³": 19.6, "moment_μB": 0.0}, "host_atoms_displaced_over_1_Å_at_the_start": {}, "rise_in_the_cell's_pressure_on_insertion_GPa": 0.4, "estimated_change_at_a_relaxed_volume_eV": {"solution_energy": -0.01, "barrier": -0.04}, "at_the_top": {"neighbours": {"Hf": {"count": 7, "shortest_Å": 2.57, "mean_Å": 2.95}, "N": {"count": 4, "shortest_Å": 2.13, "mean_Å": 2.2}}, "charge_e": 0.43, "volume_Å³": 18.9, "moment_μB": 0.1, "cell's_moment_μB": 0.0}, "moving_most_across_the_top": "the guest", "at_the_end": {"neighbours": {"Hf": {"count": 6, "shortest_Å": 2.62, "mean_Å": 2.84}, "N": {"count": 4, "shortest_Å": 2.13, "mean_Å": 2.16}}, "charge_e": 0.62, "volume_Å³": 17.8, "moment_μB": 0.0}, "jump_Å": 2.06, "neighbours_left_behind": 8, "other_atoms_that_moved_over_1_Å": [], "band": [[0.0, 0.0], [0.4, 1.01], [0.9, 0.65], [0.9, 0.53], [0.9, 0.96], [1.6, 1.78], [2.1, 0.81]], "other_bands'_tops_eV": ["1.78", "1.78", "2.18 (unfinished)", "2.48 (unfinished)", "2.64 (unfinished)"], "moved_with_spin": false, "rise_in_the_cell's_pressure_from_start_to_top_GPa": 0.78}}, {"cell": 2, "barrier_eV": {"PBEsol": 0.82, "RPBE": 0.7}, "end_over_start_eV": {"PBEsol": -0.4, "RPBE": -0.42}, "log10_of_the_hop's_rate_per_s": {"100 °C": {"r²SCAN": 1.2, "PBEsol": 1.8, "RPBE": 3.5, "spread": 2.3}, "400 °C": {"r²SCAN": 6.7, "PBEsol": 7.0, "RPBE": 7.9, "spread": 1.2}}, "in_r²SCAN": {"start's_distance_from_the_void_Å": 0.5, "at_the_start": {"neighbours": {"Hf": {"count": 7, "shortest_Å": 2.69, "mean_Å": 3.09}, "N": {"count": 5, "shortest_Å": 2.15, "mean_Å": 2.34}, "Si": {"count": 1, "shortest_Å": 2.64, "mean_Å": 2.64}}, "charge_e": 0.29, "volume_Å³": 19.4, "moment_μB": 0.2, "cell's_moment_μB": 0.1}, "host_atoms_displaced_over_1_Å_at_the_start": {}, "rise_in_the_cell's_pressure_on_insertion_GPa": 0.84, "estimated_change_at_a_relaxed_volume_eV": {"solution_energy": -0.02, "barrier": -0.01}, "at_the_top": {"neighbours": {"Hf": {"count": 9, "shortest_Å": 2.77, "mean_Å": 3.29}, "N": {"count": 4, "shortest_Å": 2.21, "mean_Å": 2.27}, "Si": {"count": 1, "shortest_Å": 2.58, "mean_Å": 2.58}}, "charge_e": 0.59, "volume_Å³": 17.7, "moment_μB": 0.3, "cell's_moment_μB": 0.0, "moment's_size_in_each_method_μB": {"r²SCAN": 0.3, "PBEsol": 0.0, "RPBE": 0.0}}, "moving_most_across_the_top": "the guest", "at_the_end": {"neighbours": {"Hf": {"count": 7, "shortest_Å": 2.89, "mean_Å": 3.15}, "N": {"count": 3, "shortest_Å": 2.05, "mean_Å": 2.18}, "Si": {"count": 3, "shortest_Å": 2.33, "mean_Å": 2.64}}, "charge_e": 0.52, "volume_Å³": 15.9, "moment_μB": 0.0}, "jump_Å": 2.73, "neighbours_left_behind": 5, "other_atoms_that_moved_over_1_Å": ["Si 1.7", "N 1.1"], "band": [[0.0, 0.0], [0.1, 0.31], [0.4, 0.92], [1.1, 0.53], [2.0, 0.17], [2.4, 0.23], [2.7, -0.37]], "other_bands'_tops_eV": ["0.93", "0.93", "0.99", "0.99", "1.07 (unfinished)", "1.28 (unfinished)"], "moved_with_spin": false, "rise_in_the_cell's_pressure_from_start_to_top_GPa": 0.18}}, {"cell": 3, "solution_energy_eV": {"r²SCAN": 0.73, "RPBE": 0.83}, "barrier_eV": {"r²SCAN": 2.18, "RPBE": 1.96}, "top_over_the_element_eV": {"r²SCAN": 2.91, "PBEsol": 2.79, "RPBE": 2.79}, "end_over_start_eV": {"r²SCAN": 1.87, "PBEsol": 2.03, "RPBE": 1.69}, "log10_of_the_hop's_rate_per_s": {"100 °C": {"r²SCAN": -16.6, "PBEsol": -20.2, "RPBE": -13.5, "spread": 6.7}, "400 °C": {"r²SCAN": -3.2, "PBEsol": -5.2, "RPBE": -1.5, "spread": 3.7}}, "in_r²SCAN": {"start's_distance_from_the_void_Å": 0.5, "at_the_start": {"neighbours": {"Hf": {"count": 8, "shortest_Å": 2.81, "mean_Å": 3.1}, "N": {"count": 4, "shortest_Å": 2.14, "mean_Å": 2.25}, "Si": {"count": 2, "shortest_Å": 2.61, "mean_Å": 2.67}}, "charge_e": 0.35, "volume_Å³": 16.8, "moment_μB": 0.0}, "host_atoms_displaced_over_1_Å_at_the_start": {"Si": 1}, "rise_in_the_cell's_pressure_on_insertion_GPa": -0.06, "estimated_change_at_a_relaxed_volume_eV": {"solution_energy": 0.0, "barrier": -0.06}, "at_the_top": {"neighbours": {"Hf": {"count": 6, "shortest_Å": 2.65, "mean_Å": 3.08}, "N": {"count": 2, "shortest_Å": 2.01, "mean_Å": 2.06}, "Si": {"count": 2, "shortest_Å": 2.49, "mean_Å": 2.5}}, "charge_e": 0.15, "volume_Å³": 18.9, "moment_μB": 0.0}, "moving_most_across_the_top": "Si, 2.5 Å from the guest", "at_the_end": {"neighbours": {"Hf": {"count": 5, "shortest_Å": 2.7, "mean_Å": 2.93}, "N": {"count": 2, "shortest_Å": 2.04, "mean_Å": 2.08}, "Si": {"count": 2, "shortest_Å": 2.45, "mean_Å": 2.55}}, "charge_e": 0.13, "volume_Å³": 19.2, "moment_μB": 0.0}, "jump_Å": 2.05, "neighbours_left_behind": 7, "other_atoms_that_moved_over_1_Å": ["Si 2.0"], "band": [[0.0, 0.0], [0.2, 0.26], [0.5, 0.39], [0.6, 0.87], [1.0, 1.58], [1.3, 1.81], [1.5, 2.04], [1.7, 2.2], [2.0, 1.81]], "other_bands'_tops_eV": ["2.38 (unfinished)", "3.14 (unfinished)", "3.38 (unfinished)"], "moved_with_spin": false, "rise_in_the_cell's_pressure_from_start_to_top_GPa": 1.61}}, {"cell": 3, "solution_energy_eV": {"r²SCAN": 0.82, "PBEsol": 0.66, "RPBE": 0.97}, "end_over_start_eV": {"r²SCAN": 2.33, "PBEsol": 1.74, "RPBE": 2.12}, "log10_of_the_hop's_rate_per_s": {"100 °C": {"r²SCAN": -22.9, "PBEsol": -15.5, "RPBE": -19.1, "spread": 7.4}, "400 °C": {"r²SCAN": -6.7, "PBEsol": -2.6, "RPBE": -4.6, "spread": 4.1}}, "in_r²SCAN": {"start's_distance_from_the_void_Å": 1.7, "at_the_start": {"neighbours": {"Hf": {"count": 6, "shortest_Å": 2.67, "mean_Å": 3.03}, "N": {"count": 2, "shortest_Å": 2.11, "mean_Å": 2.28}, "Si": {"count": 2, "shortest_Å": 2.46, "mean_Å": 2.49}}, "charge_e": -0.1, "volume_Å³": 20.0, "moment_μB": 0.0}, "host_atoms_displaced_over_1_Å_at_the_start": {"Hf": 1, "N": 1, "Si": 1}, "rise_in_the_cell's_pressure_on_insertion_GPa": 0.97, "estimated_change_at_a_relaxed_volume_eV": {"solution_energy": -0.02, "barrier": 0.0}, "at_the_top": {"neighbours": {"Hf": {"count": 6, "shortest_Å": 2.76, "mean_Å": 2.95}, "N": {"count": 3, "shortest_Å": 1.98, "mean_Å": 2.23}, "Si": {"count": 1, "shortest_Å": 2.43, "mean_Å": 2.43}}, "charge_e": 0.41, "volume_Å³": 16.5, "moment_μB": 0.0}, "moving_most_across_the_top": "the guest", "at_the_end": {"neighbours": {"Hf": {"count": 7, "shortest_Å": 2.57, "mean_Å": 3.05}, "N": {"count": 4, "shortest_Å": 2.05, "mean_Å": 2.23}}, "charge_e": 0.7, "volume_Å³": 16.6, "moment_μB": 0.8, "cell's_moment_μB": 1.1, "moment's_size_in_each_method_μB": {"r²SCAN": 0.8, "PBEsol": 0.0, "RPBE": 0.4}}, "jump_Å": 2.07, "neighbours_left_behind": 5, "other_atoms_that_moved_over_1_Å": [], "band": [[0.0, 0.0], [0.5, 0.6], [0.1, 0.07], [0.5, 0.64], [0.8, 1.49], [1.8, 2.6], [2.1, 2.39]], "band's_warnings": ["neb_end_point"], "other_bands'_tops_eV": ["2.60", "2.78 (unfinished)", "3.12 (unfinished)"], "moved_with_spin": false, "rise_in_the_cell's_pressure_from_start_to_top_GPa": -0.01}}], "run_times": ["a search for paths on the learned potential PET-MAD-S 1.6 (113 atoms): 2,601 s on 16 vCPUs (Intel Xeon).", "r²SCAN relaxations and elastic bands in our DFT code, for a guest in a void, 13 runs (113 atoms): 46 to 156 s each on one H200.", "searches for saddles and their ends with a learned potential, and not DFT, 6 runs (113 atoms): 105 to 225 s each on one shared H100.", "searches for lower electronic states, and single points in r²SCAN, PBEsol and RPBE, in our DFT code, 6 runs (113 atoms): 123 to 153 s each on one H200.", "a search for paths on the learned potential PET-MAD-S 1.6 (113 atoms): 3,211 s on 4 vCPUs (AMD EPYC).", "r²SCAN relaxation of an element's crystal in our DFT code (1 atoms): 9 s on 8 vCPUs (AMD EPYC).", "PBEsol relaxation of an element's crystal in our DFT code (1 atoms): 7 s on 8 vCPUs (AMD EPYC).", "RPBE relaxation of an element's crystal in our DFT code (1 atoms): 6 s on 8 vCPUs (AMD EPYC).", "searches for lower electronic states, and single points in r²SCAN, PBEsol and RPBE, in our DFT code, 3 runs (112 atoms): 42 to 48 s each on one H100."]}